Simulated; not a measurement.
{"material": "amorphous SiO₂/largely crystalline HfO₂ with an oxide layer of 50% Ca and 50% Po", "family": "dipole layers between amorphous silica and largely crystalline hafnia", "design": {"dopant": "Ca", "codopant": "Po", "share": 50}, "added_cations_1e14_per_cm2": {"Ca": 3.63, "Po": 3.63}, "method": "Learned potentials made this structure. NEP89 quenched the two films, and PET-MAD relaxed them, and then, with every mass set to 25 u, melted the middle of the stack at 5000 K, held it at 3200 K for 4.5 ps, cooled it to 1400 K in 9 ps and then to 100 K, and relaxed it. r²SCAN at 500 eV (PAW, Γ point, dipole correction) then relaxed it for up to 12 steps, towards 0.12 eV/Å. Atoms tagged 0 stayed where the potentials put them, and those tagged 2 moved as one body. The undoped stacks' and crystalline oxides' values were calculated beforehand in the DFT code, with the same PAW files. A threshold shift is the vacuum step of a blank, which is the same stack with a layer of HfO₂, less this stack's.", "check_against_measurements": "This method missed its check: for six elements, differences between mean shifts were 0.32 V off, where 0.25 was allowed and predicting no change gives 0.44. That supports a large change's direction, and not its size. The other quantities are unchecked. No measured shift was compared for Ca. No measured shift was compared for Po.", "limits": "There is no silicon channel, gate metal or fixed charge, and the layer was put at the interface by hand. The potentials have no explicit long-range electrostatics. PET-MAD's energies favour large dipoles more than r²SCAN's do, so it probably exaggerates differences between layers. The slab's free faces can set its gap. The melt's height is fixed by an assumed volume for each oxide, which the added thickness mostly repeats.", "note": "This is one small glass. Its step scatters from glass to glass by 0.6 to 1.2 V, depending on the layer, so only the mean of many is a prediction. A state's shares are as the DFT code divides it among the atoms, and another division would give other shares.", "zero_of_the_shifts": "The blank only adds HfO₂ to HfO₂, which should shift nothing, yet its vacuum step lies 0.26 ± 0.05 V from that of the stack with no layer, for an unknown cause. So the zero of these shifts is unsure by about that much, and those from the blank were mostly more negative than the measured ones.", "threshold_shift_of_all_cells_V": {"mean": -0.968, "standard_error": 0.074, "cells": 127, "mean_from_the_stack_with_no_layer": -0.707}, "r2SCAN": {"vacuum_step_hafnia_less_silica_eV": 0.68, "slab_gap_eV": 1.858, "highest_filled_state_shares": {"O": 0.96, "Si": 0.0, "Hf": 0.04, "Po": 0.0, "Ca": 0.0}, "lowest_empty_state_shares": {"O": 0.47, "Si": 0.01, "Hf": 0.04, "Po": 0.49, "Ca": 0.0}, "threshold_shift_V": -1.454, "largest_force_left_eV_per_angstrom": 0.089, "dopants": {"Ca": {"effective_coordination_number": 5.11, "oxygen_bond_angstrom": 2.331, "share_of_its_oxygens_on_Si": 0.33, "share_of_its_oxygens_on_Hf": 0.62}, "Po": {"effective_coordination_number": 3.54, "oxygen_bond_angstrom": 2.064, "share_of_its_oxygens_on_Si": 0.31, "share_of_its_oxygens_on_Hf": 0.62}}, "Si_O_Si_bridges": 43, "oxygens_on_one_Si": 10, "O_O_bonds": 0}, "structure_from_the_learned_potentials": {"cell_angstrom": [10.5, 10.5, 29.0], "elements": "O O O O O O Si O O O O Si O Si O O O O O O Si Si O O O Si O O Si Si O O Si O O O Si Si O O O Si O Si O Si O O O O O Si Si Si O O Si Si O Si O Si O Si O O O Si O O O Si O O O Hf O O O Hf Hf Hf O O O Hf Hf O O O O O O O O O O O Hf O O Hf O Hf O Hf O O Hf Hf O O Hf O O Hf Hf Hf O O O O O Hf Hf Hf O O O O O O Hf O O O Hf Hf O O Hf Hf O O Po O O O O Ca O Po O O O Ca O Po O O Po O Ca Ca", "tags": "10001101011011010100010001101011110100110100101110011000110110110010001012112222121121221212222111111221211221212112211222212111121221121112221211111111111111111111", "positions_angstrom": [[9.478, 1.84, 14.622], [0.661, 9.747, 8.187], [6.392, 0.08, 5.922], [7.056, 6.276, 7.812], [8.29, 1.517, 12.158], [6.756, 4.307, 9.827], [3.548, 4.322, 8.434], [10.402, 8.543, 12.552], [1.014, 5.761, 5.564], [2.599, 8.083, 9.0], [7.898, 7.15, 12.936], [2.032, 4.522, 5.863], [5.882, 5.967, 11.541], [6.349, 9.377, 9.909], [0.21, 8.219, 6.069], [8.646, 1.982, 9.461], [8.786, 9.761, 6.912], [3.389, 5.54, 9.532], [6.623, 9.384, 8.336], [3.448, 2.837, 9.081], [7.683, 5.137, 8.743], [6.658, 7.318, 11.937], [4.848, 4.446, 7.464], [6.923, 8.059, 5.987], [3.56, 4.6, 5.211], [10.421, 5.762, 9.466], [8.562, 5.34, 14.735], [0.083, 6.417, 7.975], [1.9, 9.537, 9.196], [8.781, 2.547, 7.936], [6.822, 0.334, 10.444], [1.98, 4.323, 12.018], [4.224, 8.742, 11.854], [5.514, 8.197, 12.702], [0.452, 0.403, 5.809], [0.211, 0.593, 12.788], [10.4, 6.648, 6.365], [6.131, 1.59, 6.489], [1.436, 2.008, 10.747], [10.201, 3.219, 12.363], [1.228, 3.154, 5.414], [9.632, 1.854, 13.017], [7.602, 1.926, 7.049], [0.953, 1.858, 6.375], [0.985, 6.618, 10.378], [5.069, 4.354, 5.858], [8.816, 5.878, 9.729], [7.124, 8.142, 10.611], [4.931, 3.369, 11.644], [2.431, 1.623, 6.984], [10.278, 2.245, 7.429], [0.12, 9.871, 11.679], [8.311, 0.926, 10.64], [3.51, 1.493, 8.177], [5.62, 2.829, 5.538], [5.017, 1.381, 7.643], [7.242, 4.483, 14.247], [6.152, 4.361, 11.393], [8.871, 6.285, 5.879], [0.878, 3.399, 11.197], [1.436, 9.697, 10.74], [7.275, 6.494, 6.22], [7.226, 4.139, 12.67], [2.588, 6.864, 10.105], [2.263, 4.556, 7.475], [8.531, 4.134, 7.804], [4.805, 9.274, 10.396], [10.399, 9.663, 6.741], [6.222, 5.468, 5.465], [3.064, 0.186, 8.986], [0.319, 4.241, 9.886], [7.186, 9.444, 6.801], [0.546, 6.528, 20.168], [4.089, 10.279, 23.777], [5.447, 3.959, 19.368], [9.416, 6.637, 19.146], [9.325, 2.633, 21.775], [7.585, 7.839, 23.731], [7.591, 10.282, 23.779], [5.836, 3.88, 23.359], [5.875, 2.058, 19.435], [7.588, 1.222, 22.254], [1.617, 6.76, 15.008], [3.13, 1.862, 13.368], [4.086, 2.586, 23.726], [0.342, 0.088, 18.071], [4.091, 6.467, 22.253], [9.338, 0.103, 21.965], [6.311, 5.627, 17.48], [4.085, 5.03, 23.785], [3.67, 0.128, 15.661], [2.331, 2.626, 21.774], [0.591, 5.026, 23.789], [9.333, 7.88, 21.774], [5.84, 0.104, 21.962], [7.575, 6.606, 20.158], [9.403, 7.727, 15.199], [6.05, 5.388, 14.926], [2.115, 2.226, 19.652], [1.892, 1.693, 17.651], [6.974, 2.589, 17.679], [5.84, 9.132, 23.351], [5.834, 2.63, 21.771], [0.541, 7.851, 16.541], [7.586, 5.031, 23.789], [9.423, 2.923, 19.596], [10.302, 6.143, 17.328], [0.581, 2.584, 23.73], [9.335, 3.881, 23.364], [7.463, 6.673, 16.125], [5.84, 5.351, 21.969], [2.601, 7.691, 17.21], [7.588, 6.47, 22.259], [4.179, 6.589, 20.033], [3.25, 7.47, 11.473], [2.342, 9.128, 23.352], [0.592, 6.464, 22.257], [6.97, 9.518, 17.186], [8.85, 4.66, 19.085], [2.347, 7.876, 21.767], [7.58, 2.588, 23.732], [4.095, 7.837, 23.725], [9.339, 5.354, 21.977], [5.871, 5.833, 19.516], [4.088, 1.218, 22.252], [8.283, 1.765, 16.332], [2.298, 10.049, 18.776], [3.635, 4.984, 16.528], [0.44, 1.209, 20.028], [0.596, 7.835, 23.724], [7.988, 7.78, 17.734], [2.339, 5.348, 21.967], [9.339, 9.133, 23.357], [4.456, 2.311, 17.697], [8.706, 10.491, 17.364], [0.589, 10.275, 23.782], [5.538, 3.766, 16.726], [3.688, 0.452, 17.685], [4.013, 1.404, 20.063], [2.336, 0.1, 21.963], [0.587, 1.216, 22.256], [2.337, 3.88, 23.359], [6.233, 8.157, 15.861], [5.84, 7.879, 21.767], [3.584, 6.821, 15.688], [0.937, 3.724, 19.355], [7.741, 1.658, 20.074], [3.661, 9.997, 12.662], [0.065, 8.578, 18.417], [3.484, 1.472, 11.184], [7.215, 3.237, 15.29], [3.065, 3.893, 13.756], [0.771, 9.91, 16.249], [4.716, 2.803, 15.067], [6.71, 0.478, 15.72], [0.945, 4.089, 17.066], [9.8, 2.234, 17.649], [9.838, 6.763, 13.461], [1.562, 3.373, 14.967], [9.396, 10.218, 10.666], [4.959, 0.892, 14.289], [5.557, 10.349, 18.321], [1.446, 1.038, 14.865], [2.284, 7.851, 19.549]]}, "structure_after_r2SCAN": {"cell_angstrom": [10.5, 10.5, 29.0], "elements": "O O O O O O Si O O O O Si O Si O O O O O O Si Si O O O Si O O Si Si O O Si O O O Si Si O O O Si O Si O Si O O O O O Si Si Si O O Si Si O Si O Si O Si O O O Si O O O Si O O O Hf O O O Hf Hf Hf O O O Hf Hf O O O O O O O O O O O Hf O O Hf O Hf O Hf O O Hf Hf O O Hf O O Hf Hf Hf O O O O O Hf Hf Hf O O O O O O Hf O O O Hf Hf O O Hf Hf O O Po O O O O Ca O Po O O O Ca O Po O O Po O Ca Ca", "tags": "10001101011011010100010001101011110100110100101110011000110110110010001012112222121121221212222111111221211221212112211222212111121221121112221211111111111111111111", "positions_angstrom": [[9.624, 1.993, 14.51], [0.661, 9.747, 8.187], [6.392, 0.08, 5.922], [7.056, 6.276, 7.812], [8.327, 1.532, 12.135], [6.723, 4.301, 9.756], [3.548, 4.322, 8.434], [10.368, 8.588, 12.438], [1.014, 5.761, 5.564], [2.582, 8.064, 8.976], [7.92, 7.131, 12.91], [2.032, 4.522, 5.863], [5.89, 5.974, 11.477], [6.368, 9.367, 9.908], [0.21, 8.219, 6.069], [8.618, 2.014, 9.458], [8.786, 9.761, 6.912], [3.41, 5.555, 9.506], [6.623, 9.384, 8.336], [3.448, 2.837, 9.081], [7.683, 5.137, 8.743], [6.673, 7.312, 11.918], [4.848, 4.446, 7.464], [6.923, 8.059, 5.987], [3.56, 4.6, 5.211], [10.418, 5.747, 9.444], [8.755, 5.351, 14.6], [0.083, 6.417, 7.975], [1.911, 9.528, 9.175], [8.781, 2.547, 7.936], [6.825, 0.328, 10.45], [2.081, 4.272, 11.776], [4.227, 8.738, 11.81], [5.507, 8.178, 12.662], [0.452, 0.403, 5.809], [0.262, 0.64, 12.702], [10.4, 6.648, 6.365], [6.131, 1.59, 6.489], [1.407, 1.95, 10.58], [10.254, 3.255, 12.203], [1.228, 3.154, 5.414], [9.709, 1.913, 12.914], [7.602, 1.926, 7.049], [0.953, 1.858, 6.375], [0.978, 6.587, 10.377], [5.069, 4.354, 5.858], [8.818, 5.859, 9.738], [7.165, 8.152, 10.608], [5.006, 3.364, 11.634], [2.431, 1.623, 6.984], [10.278, 2.245, 7.429], [0.135, 9.92, 11.608], [8.31, 0.942, 10.623], [3.51, 1.493, 8.177], [5.62, 2.829, 5.538], [5.017, 1.381, 7.643], [7.41, 4.563, 14.059], [6.197, 4.375, 11.334], [8.871, 6.285, 5.879], [0.926, 3.37, 11.038], [1.464, 9.685, 10.712], [7.275, 6.494, 6.22], [7.391, 4.205, 12.481], [2.581, 6.853, 10.093], [2.263, 4.556, 7.475], [8.531, 4.134, 7.804], [4.819, 9.22, 10.341], [10.399, 9.663, 6.741], [6.222, 5.468, 5.465], [3.064, 0.186, 8.986], [0.339, 4.218, 9.746], [7.186, 9.444, 6.801], [0.692, 6.708, 19.858], [4.233, 10.518, 23.456], [5.486, 4.163, 19.012], [9.538, 6.865, 18.894], [9.469, 2.871, 21.454], [7.729, 8.078, 23.41], [7.735, 10.52, 23.458], [5.98, 4.119, 23.038], [6.001, 2.276, 19.172], [7.732, 1.46, 21.933], [1.646, 6.948, 14.665], [3.173, 1.95, 13.268], [4.23, 2.825, 23.405], [0.469, 0.266, 17.894], [4.235, 6.705, 21.932], [9.482, 0.341, 21.644], [6.411, 5.825, 17.206], [4.229, 5.268, 23.464], [3.821, 0.262, 15.563], [2.475, 2.865, 21.453], [0.735, 5.265, 23.468], [9.477, 8.119, 21.452], [5.984, 0.342, 21.641], [7.704, 6.832, 19.849], [9.475, 7.849, 14.961], [6.211, 5.504, 14.656], [2.243, 2.613, 19.364], [2.053, 1.842, 17.436], [7.128, 2.834, 17.457], [5.984, 9.37, 23.03], [5.978, 2.868, 21.45], [0.62, 8.071, 16.29], [7.73, 5.27, 23.468], [9.522, 3.149, 19.32], [10.415, 6.364, 17.062], [0.725, 2.823, 23.408], [9.479, 4.12, 23.042], [7.543, 6.855, 15.831], [5.984, 5.589, 21.648], [2.689, 7.87, 16.875], [7.732, 6.708, 21.938], [4.323, 6.796, 19.704], [3.244, 7.458, 11.457], [2.486, 9.367, 23.031], [0.736, 6.702, 21.936], [7.064, 9.659, 16.991], [8.937, 4.867, 18.773], [2.491, 8.114, 21.446], [7.724, 2.826, 23.411], [4.239, 8.076, 23.404], [9.483, 5.592, 21.656], [6.006, 6.022, 19.247], [4.232, 1.456, 21.93], [8.386, 1.912, 16.169], [2.365, 10.124, 18.508], [3.746, 5.215, 16.141], [0.612, 1.51, 19.734], [0.74, 8.073, 23.402], [8.1, 7.935, 17.431], [2.484, 5.587, 21.646], [9.483, 9.371, 23.036], [4.631, 2.459, 17.392], [8.773, 10.654, 17.181], [0.733, 10.514, 23.461], [5.648, 3.966, 16.499], [3.814, 0.611, 17.605], [4.102, 1.592, 19.709], [2.48, 0.339, 21.642], [0.731, 1.455, 21.935], [2.481, 4.118, 23.038], [6.288, 8.333, 15.624], [5.985, 8.117, 21.446], [3.617, 7.034, 15.338], [1.025, 4.027, 19.0], [7.878, 1.878, 19.774], [3.681, 10.01, 12.581], [0.124, 8.756, 18.165], [3.447, 1.423, 11.158], [7.284, 3.292, 15.041], [3.186, 3.977, 13.532], [0.8, 10.111, 16.031], [4.801, 2.974, 14.844], [6.789, 0.628, 15.519], [0.862, 4.329, 16.742], [9.939, 2.396, 17.394], [9.928, 6.812, 13.309], [1.647, 3.606, 14.735], [9.417, 10.262, 10.586], [5.08, 1.045, 14.213], [5.707, 10.508, 18.151], [1.569, 1.283, 14.818], [2.424, 7.966, 19.245]]}, "run_times": ["melt and quench of 2 cells with the learned potential PET-MAD, 64 runs (164 atoms): 1,978 to 8,835 s each on 4 vCPUs (AMD EPYC, Intel Xeon).", "r²SCAN relaxation, 127 runs (164 atoms): 495 to 2,556 s each on 16 vCPUs (AMD EPYC, Intel Xeon).", "HSE06 single point, 4 runs (164 atoms): 1,406 to 2,789 s each on 16 vCPUs (Intel Xeon)."]}